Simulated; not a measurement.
{"formula": "CaNi4Zn", "space_group": "P-6m2", "property": "optical response and colour of a metal", "method": {"name": "r²SCAN", "program": "dft", "known_error": "In our tests on 21 metals, its reflectance near 633 nm missed the measured one by 4 percentage points in the median, but by 19 to 28 in copper, TiN and AuAl₂, and in an earlier test by 38 in VN."}, "notes": ["The spectrum is that of independent particles, without local fields or spin–orbit coupling. The free electrons' damping isn't calculated, but taken as 0.1 eV. The transitions between bands are smeared by 0.1 eV, and their lifetimes, which would smooth peaks and dips, are left out.", "A reflectance is a flat surface's at normal incidence, and the colour is that of its mirror reflection in daylight. They and ε are means over polarisations. The film is free-standing and has that mean ε, and the sunlight is AM1.5G. The sphere is far smaller than the wavelength, and a value for a range is a mean over photon energy.", "These are the figures of the magnetic order that is given, and can change much with that order. The plasma energy and colour can be far off if the moments are false.", "The lowest plasmon is taken as the first energy at which ε₁ rises through zero with an ε₂ under 2, or under 5 if that zero is sharp. The strongest peak of energy loss can lie far higher."], "caution": "The crystal's structure or ground state is in some doubt; see the notes after the results.", "values": {"unscreened_plasma_energy_of_free_electrons_eV": 3.33, "least_unscreened_plasma_energy_over_polarisations_eV": 3.05, "polarisation_of_plasmon_and_onset": "along c", "lowest_plasmon_eV": 7.41, "interband_onset_eV": null, "reflectance_percent": {"450 nm": 54, "550 nm": 61, "633 nm": 65, "650 nm": 65}, "permittivity_at_633_nm": {"ε1": -9.8, "ε2": 20}, "interband_ε2": {"0.5 eV": 80, "0.75 eV": 53, "1 eV": 40, "1.25 eV": 38, "1.5 eV": 31, "2 eV": 19, "3 eV": 9.6, "5 eV": 5.9}, "plasmonic_quality_−ε1/ε2_at_633_nm": 0.48, "colour_CIELAB": {"L*": 83, "a*": 0, "b*": 7, "C*": 7}, "sunlight_absorbed_by_an_opaque_piece_percent": 37, "daylight_through_a_10_nm_film_percent": 26, "width_of_hyperbolic_range_eV": 0.0, "absorption_of_a_small_sphere_in_water_um2_per_um3": {"400 to 700 nm": 20, "700 to 1350 nm": 4.3}, "mean_interband_ε2_from_800_to_2500_nm": 46}, "structure": {"cell": {"a": 4.966, "c": 3.898}, "sites": [["Ca", "1a", 0, 0, 0], ["Ni", "1c", "1/3", "2/3", 0], ["Ni", "3k", 0.498, 0.502, 0.5], ["Zn", "1e", "2/3", "1/3", 0]], "relaxed_in": "r²SCAN", "starting_structure": "a calculated one, made by putting other elements into a structure from the Materials Project or the Crystallography Open Database and relaxing it with the learned potential PET-OMat"}, "ground_state": {"method": "r²SCAN", "program": "dft", "energy_above_hull_meV_per_atom": 0, "magnetic_order": "ferromagnetic"}, "notes_on_the_results": {"notes": ["The free electrons' plasma energy is 3.33 eV (3.1 across c and 3.8 along c). The plasmon is given for light polarised along c, where the crystal conducts best. With the transitions between bands, the lowest plasmon lies at 7.41 eV, where that polarisation's ε₁ rises through zero and ε₂, with the free electrons' part, is 1.5. By axis, the lowest plasmons are: none under 8 eV across c and 7.41 eV along c.", "For light polarised along c, the ε₂ of the transitions between bands is already over 1 at 0.3 eV, the lowest energy that is looked at, so no onset is given. A clear window, in which it stays under 1 just above the plasmon, is looked for only where the plasmon lies under 5 eV.", "At 633 nm, depending on the polarisation, it reflects 62% across c and 71% along c, a contrast of 9 points.", "The absorption of a small sphere of it in water has no strong, clear peak between 0.5 and 5 eV, but rises to 81 μm² per μm³ by 5 eV. The sphere's plasmon needs ε₁ near −3.5 and a small ε₂.", "From 7.41 eV to 8 eV, the highest that is looked at, ε₁ is negative for one polarisation and positive for another. But to count as hyperbolic it has to be larger in size than ε₂ in both, and no such range is 0.05 eV wide. Within that stretch it comes nearest at 7.69 eV, where ε is −0.55 + 2.2i across c and 0.39 + 1.6i along c.", "The remaining notes are on the crystal's structure and ground state.", "DFT often gives a metal weak moments that the real one lacks, so this one's may not be real."]}, "run_times": {"this_property": ["r²SCAN single point with independent-particle optics (6 atoms, 1,300 k-points, 52 empty bands, k·p interpolation between the k-points, spin-polarised): 32 min on 4 vCPUs (AMD EPYC)."]}}